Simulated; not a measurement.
{"material": "Sb(0001) on LaInO₃(001) (orthorhombic perovskite structure)", "family": "metal films on oxides and halides", "design": {"metal": "Sb(0001)", "substrate": "LaInO3(001)"}, "interface": "Sb(0001) on LaInO₃(001) (orthorhombic perovskite structure)", "metal_structure": "α-arsenic", "model": "A clean film on a clean face, at 0 K. It is strained to a common cell with at least six of its atoms to a layer, and never to a smaller one or a multiple of that, even where the two lattices match, so it usually meets the face at many different sites. The work of adhesion is the work to part them, or twice the metal's surface energy if that is less. The contact angle follows from it by the Young–Dupré equation.", "method": "r²SCAN+rVV10 with PAW at 450 eV, in the DFT code. The learned potential PET-MAD searched for the face's reconstruction and the film's placing, and DFT relaxed the lowest that it found, with the ceramic's lower half held and the film's outer layers rigid. There is no dipole correction. Each material's crystal and surface energy, and an insulator's band edges, were calculated once beforehand, and aren't among this design's timed runs.", "check_against_measurements": {"summary": "The work of adhesion was compared with published wetting, mostly read at second hand (Harding 1970, Ogino 1973, Li 1992, Gladkikh 2015, and others). Nearly all is of liquid drops, whose works were divided by 0.78, the median ratio of the liquids' measured tensions to the calculated surface energies. On 46 pairs, changes were 0.73 J/m² off, against 0.84 for predicting none, but changes of substrate alone were no better than predicting none, and Fe, Co and Ni on silica came out about 1 J/m² too low. So the least change is supported only for a change of metal. A single contact angle, fitted to all pairs, does better, at 0.60. Pairs that reacted in the laboratory were left out, though some are allowed here, such as Ti on MgO. The angle was not scored, and the height and the barrier are unchecked. Three pairs that were found later, on Y₂O₃ and BaTiO₃, were missed by 0.4 to 0.6 J/m², and leave those figures nearly as they are. Only 16 of the listed crystals were compared, so the rest are unchecked, as are films of Sb, Bi and compounds.", "properties": {"work of adhesion": {"bar": "missed, with an error in a change of 0.73 J/m² where at most 0.45 was allowed, and 73% of signs right where 80% were needed", "least_change_taken_as_resolved": "0.8 J/m²"}}, "failed": {"a work of adhesion's change between two substrates": "an error in a change of 0.68 J/m², against a bar of 0.45 and 0.60 for predicting no change"}}, "warnings": ["To fit the cell, the film is strained by over 7% in one direction, far more than a thick film would hold. The work to part is that strained film's, while the metal's surface energy, which sets the contact angle and caps the work of adhesion, is the unstrained one."], "work_of_adhesion_J_per_m2": 0.5, "work_to_part_J_per_m2": 0.5, "work_to_part_before_sides_relax_J_per_m2": 0.79, "work_to_part_by_PET_MAD_J_per_m2": 0.27, "given_back_as_sides_relax_J_per_m2": {"film": 0.11, "ceramic": 0.19}, "contact_angle_degrees": 49, "metal_surface_energy_J_per_m2": 0.3, "ceramic_surface_energy_mean_of_both_faces_J_per_m2": 1.44, "first_layer_above_highest_ceramic_atom_angstrom": 2.0, "first_layer_to_nearest_ceramic_atom": {"Sb–O": {"least_angstrom": 2.08, "mean_angstrom": 2.84, "film_atoms": 6, "film_atoms_near_the_least": 2, "near_means_within_angstrom": 0.35}, "Sb–La": {"least_angstrom": 3.4, "mean_angstrom": 3.9, "film_atoms": 6, "film_atoms_near_the_least": 3, "near_means_within_angstrom": 0.35}, "Sb–In": {"least_angstrom": 3.1, "mean_angstrom": 3.5, "film_atoms": 6, "film_atoms_near_the_least": 3, "near_means_within_angstrom": 0.35}}, "in_the_top_angstrom_of_a_cell_of_the_bare_face": "3 O, 2 La and 2 In", "area_angstrom2": 97.5, "film_principal_strains": [0.0965, -0.0859], "angle_as_laid_between_film_shortest_in_plane_bond_and_face_shortest_repeat_degrees": 0.0, "k_mesh": [3, 2, 1], "electron_barrier_with_HSE06_edges_eV": 1.57, "ceramic_HSE06_gap_on_its_mesh_eV": 4.39, "barrier_range_over_the_middle_atoms_eV": 0.43, "barrier_definition": "The bulk's HSE06 conduction edge, lined up on the electrostatic potential at the slab's middle atoms, less the slab's r²SCAN+rVV10 Fermi level. The range is the span of those atoms' line-ups. That span is between single sites of a thin, relaxed slab, and isn't the mean's error. In 173 test designs the innermost atoms alone moved the mean by at most about 0.25 eV.", "bulk_HSE06_and_r2SCAN_edges_seconds_on_16_CPUs": 162, "crystals": ["LaInO₃ is indexed in Pnma, with a = 5.934 Å, b = 8.219 Å, c = 5.718 Å, as DFT relaxed it. It started from the Crystallography Open Database's entry 2013696, which PET-MAD relaxed first.", "Sb is indexed in R-3m, with a = 4.328 Å, c = 11.344 Å, as DFT relaxed it. It started from the Crystallography Open Database's entry 9009655, which PET-MAD relaxed first."], "structure_relaxed_by_PET_MAD": {"cell_angstrom": [[0.0, 8.219, 0.0], [-11.869, 0.0, 0.0], [0.0, 0.0, 32.691]], "elements": ["O", "O", "O", "O", "O", "O", "La", "La", "In", "In", "In", "In", "La", "La", "O", "O", "O", "O", "O", "O", "O", "O", "O", "O", "O", "O", "La", "La", "In", "In", "In", "In", "La", "La", "O", "O", "O", "O", "O", "O", "O", "O", "O", "O", "O", "O", "La", "La", "In", "In", "In", "In", "La", "La", "O", "O", "O", "O", "O", "O", "O", "O", "O", "O", "O", "O", "La", "La", "In", "In", "In", "In", "La", "La", "O", "O", "O", "O", "O", "O", "Sb", "Sb", "Sb", "Sb", "Sb", "Sb", "Sb", "Sb", "Sb", "Sb", "Sb", "Sb", "Sb", "Sb", "Sb", "Sb", "Sb", "Sb", "Sb", "Sb", "Sb", "Sb", "Sb", "Sb", "Sb", "Sb", "Sb", "Sb", "Sb", "Sb", "Sb", "Sb", "Sb", "Sb", "Sb", "Sb"], "positions_angstrom": [[-2.152, 4.197, 5.5], [-8.086, 4.197, 5.5], [-2.152, 8.13, 5.5], [-8.086, 8.13, 5.5], [-11.554, 2.054, 5.646], [-5.62, 2.054, 5.646], [-3.191, 6.163, 6.271], [-9.125, 6.163, 6.271], [-6.187, 0.082, 6.353], [-0.253, 0.082, 6.353], [-6.187, 4.025, 6.353], [-0.253, 4.025, 6.353], [-3.24, 2.054, 6.011], [-9.175, 2.054, 6.011], [-5.663, 6.164, 6.522], [-11.597, 6.164, 6.522], [-4.272, 3.704, 7.445], [-10.206, 3.704, 7.445], [-4.272, 0.404, 7.445], [-10.206, 0.404, 7.445], [-1.091, 3.756, 8.256], [-7.026, 3.756, 8.256], [-1.092, 0.353, 8.255], [-7.026, 0.353, 8.255], [-2.704, 6.164, 8.518], [-8.638, 6.164, 8.518], [-5.642, 2.054, 9.151], [-11.576, 2.054, 9.151], [-2.988, 0.009, 9.166], [-8.923, 0.009, 9.166], [-2.988, 4.099, 9.167], [-8.922, 4.099, 9.167], [-0.289, 6.164, 9.259], [-6.223, 6.164, 9.259], [-3.253, 2.054, 9.793], [-9.187, 2.054, 9.793], [-4.758, 4.597, 10.318], [-10.692, 4.597, 10.318], [-4.758, 7.732, 10.318], [-10.692, 7.732, 10.318], [-1.765, 4.659, 10.924], [-7.725, 4.593, 10.955], [-1.789, 7.725, 10.945], [-7.697, 7.662, 10.924], [-0.306, 2.07, 11.487], [-6.234, 2.037, 11.473], [-3.294, 6.163, 11.976], [-9.219, 6.161, 11.977], [-5.982, -0.002, 12.105], [0.011, 0.019, 12.076], [-5.923, 4.074, 12.087], [-0.045, 4.117, 12.102], [-2.687, 2.004, 12.09], [-8.622, 2.111, 12.111], [-5.694, 6.138, 12.758], [-11.626, 6.183, 12.752], [-3.958, 3.782, 12.946], [-10.046, 3.762, 13.08], [-4.09, 0.331, 13.044], [-9.915, 0.347, 12.959], [-1.162, 3.798, 13.98], [-7.198, 3.674, 13.816], [-1.256, 0.387, 13.81], [-7.119, 0.353, 13.956], [-2.817, 6.202, 14.613], [-8.637, 6.134, 14.532], [-6.348, 2.123, 15.382], [-0.288, 1.936, 15.286], [-3.187, 0.067, 14.902], [-9.107, 0.038, 14.897], [-3.171, 4.02, 14.901], [-9.103, 4.089, 14.916], [-0.364, 6.207, 14.958], [-6.227, 6.095, 14.972], [-2.7, 1.998, 15.516], [-8.784, 2.1, 15.53], [-5.114, 4.162, 15.645], [-10.908, 4.401, 16.069], [-5.041, 8.138, 16.036], [-11.05, 8.066, 15.634], [-12.955, 8.188, 18.085], [-10.967, 12.18, 18.103], [-16.628, 7.987, 18.116], [-14.766, 12.279, 18.07], [-20.662, 7.857, 18.015], [-18.908, 12.344, 17.998], [-12.89, 13.784, 19.586], [-10.751, 9.222, 19.526], [-16.862, 13.429, 19.599], [-14.778, 9.736, 19.609], [-20.826, 13.578, 19.63], [-18.75, 9.424, 19.398], [-12.859, 11.294, 21.899], [-10.881, 7.184, 21.899], [-16.815, 11.294, 21.899], [-14.837, 7.184, 21.899], [-20.771, 11.294, 21.899], [-18.793, 7.184, 21.899], [-12.859, 8.554, 23.41], [-10.881, 12.664, 23.41], [-16.815, 8.554, 23.41], [-14.837, 12.664, 23.41], [-20.771, 8.554, 23.41], [-18.793, 12.664, 23.41], [-12.859, 14.034, 25.681], [-10.881, 9.924, 25.681], [-16.815, 14.034, 25.681], [-14.837, 9.924, 25.681], [-20.771, 14.034, 25.681], [-18.793, 9.924, 25.681], [-12.859, 11.294, 27.191], [-10.881, 7.184, 27.191], [-16.815, 11.294, 27.191], [-14.837, 7.184, 27.191], [-20.771, 11.294, 27.191], [-18.793, 7.184, 27.191]]}, "structure_relaxed_by_DFT": {"cell_angstrom": [[0.0, 8.219, 0.0], [-11.869, 0.0, 0.0], [0.0, 0.0, 32.691]], "elements": ["O", "O", "O", "O", "O", "O", "La", "La", "In", "In", "In", "In", "La", "La", "O", "O", "O", "O", "O", "O", "O", "O", "O", "O", "O", "O", "La", "La", "In", "In", "In", "In", "La", "La", "O", "O", "O", "O", "O", "O", "O", "O", "O", "O", "O", "O", "La", "La", "In", "In", "In", "In", "La", "La", "O", "O", "O", "O", "O", "O", "O", "O", "O", "O", "O", "O", "La", "La", "In", "In", "In", "In", "La", "La", "O", "O", "O", "O", "O", "O", "Sb", "Sb", "Sb", "Sb", "Sb", "Sb", "Sb", "Sb", "Sb", "Sb", "Sb", "Sb", "Sb", "Sb", "Sb", "Sb", "Sb", "Sb", "Sb", "Sb", "Sb", "Sb", "Sb", "Sb", "Sb", "Sb", "Sb", "Sb", "Sb", "Sb", "Sb", "Sb", "Sb", "Sb", "Sb", "Sb"], "positions_angstrom": [[-2.152, 4.197, 5.5], [-8.086, 4.197, 5.5], [-2.152, 8.13, 5.5], [-8.086, 8.13, 5.5], [-11.554, 2.054, 5.646], [-5.62, 2.054, 5.646], [-3.191, 6.163, 6.271], [-9.125, 6.163, 6.271], [-6.187, 0.082, 6.353], [-0.253, 0.082, 6.353], [-6.187, 4.025, 6.353], [-0.253, 4.025, 6.353], [-3.24, 2.054, 6.011], [-9.175, 2.054, 6.011], [-5.663, 6.164, 6.522], [-11.597, 6.164, 6.522], [-4.272, 3.704, 7.445], [-10.206, 3.704, 7.445], [-4.272, 0.404, 7.445], [-10.206, 0.404, 7.445], [-1.091, 3.756, 8.256], [-7.026, 3.756, 8.256], [-1.092, 0.353, 8.255], [-7.026, 0.353, 8.255], [-2.704, 6.164, 8.518], [-8.638, 6.164, 8.518], [-5.642, 2.054, 9.151], [-11.576, 2.054, 9.151], [-2.988, 0.009, 9.166], [-8.923, 0.009, 9.166], [-2.988, 4.099, 9.167], [-8.922, 4.099, 9.167], [-0.289, 6.164, 9.259], [-6.223, 6.164, 9.259], [-3.253, 2.054, 9.793], [-9.187, 2.054, 9.793], [-4.758, 4.597, 10.318], [-10.692, 4.597, 10.318], [-4.758, 7.732, 10.318], [-10.692, 7.732, 10.318], [-1.773, 4.64, 10.924], [-7.72, 4.612, 10.935], [-1.788, 7.699, 10.926], [-7.711, 7.666, 10.914], [-0.317, 2.056, 11.474], [-6.239, 2.035, 11.456], [-3.278, 6.149, 11.977], [-9.2, 6.156, 11.98], [-5.978, -0.011, 12.082], [-0.005, 0.002, 12.058], [-5.934, 4.071, 12.064], [-0.035, 4.097, 12.087], [-2.707, 2.014, 12.099], [-8.638, 2.063, 12.13], [-5.702, 6.137, 12.735], [-11.635, 6.159, 12.722], [-3.991, 3.771, 12.956], [-10.065, 3.716, 13.1], [-4.108, 0.348, 13.042], [-9.969, 0.333, 12.981], [-1.202, 3.743, 13.921], [-7.21, 3.681, 13.78], [-1.284, 0.351, 13.779], [-7.202, 0.396, 13.826], [-2.79, 6.169, 14.597], [-8.65, 6.113, 14.521], [-6.312, 2.061, 15.253], [-0.284, 1.915, 15.193], [-3.221, 0.023, 14.894], [-9.128, 0.008, 14.902], [-3.18, 3.999, 14.903], [-9.106, 4.059, 14.925], [-0.357, 6.193, 14.918], [-6.24, 6.022, 14.941], [-2.719, 1.966, 15.49], [-8.759, 2.062, 15.498], [-5.122, 4.128, 15.648], [-10.934, 4.347, 16.045], [-5.152, 8.051, 15.916], [-11.085, 8.046, 15.637], [-12.978, 8.214, 18.152], [-11.18, 12.183, 18.07], [-16.443, 8.002, 17.999], [-14.802, 12.336, 18.103], [-20.608, 7.74, 17.94], [-18.989, 12.12, 17.993], [-12.995, 13.915, 19.668], [-10.641, 9.223, 19.408], [-17.015, 13.52, 19.444], [-14.736, 9.859, 19.716], [-20.924, 13.424, 19.528], [-18.65, 9.233, 19.338], [-12.851, 11.364, 21.877], [-10.873, 7.254, 21.877], [-16.807, 11.364, 21.877], [-14.829, 7.254, 21.877], [-20.763, 11.364, 21.877], [-18.785, 7.254, 21.877], [-12.851, 8.624, 23.388], [-10.873, 12.734, 23.388], [-16.807, 8.624, 23.388], [-14.829, 12.734, 23.388], [-20.763, 8.624, 23.388], [-18.785, 12.734, 23.388], [-12.851, 14.103, 25.659], [-10.873, 9.994, 25.659], [-16.807, 14.103, 25.659], [-14.829, 9.994, 25.659], [-20.763, 14.103, 25.659], [-18.785, 9.994, 25.659], [-12.851, 11.364, 27.169], [-10.873, 7.254, 27.169], [-16.807, 11.364, 27.169], [-14.829, 7.254, 27.169], [-20.763, 11.364, 27.169], [-18.785, 7.254, 27.169]]}, "notes_on_the_results": {"warnings": ["The ceramic's top, from which the height is taken, is at its highest O, and 0.29 Å above the bare face's. Of the atoms in its outer 1 Å, 2 of 6 O have risen by 0.17 to 0.29 Å and 4 of 6 O have sunk by 0.10 to 0.11 Å. The rest have kept their heights within 0.1 Å."]}, "run_times": ["search of a film's placings with PET-MAD (116 atoms): 97 s on 16 vCPUs (AMD EPYC).", "r²SCAN+rVV10 relaxation of a slab, 5 runs (36 to 116 atoms): 67 to 229 s each on 16 vCPUs (AMD EPYC, Intel Xeon).", "r²SCAN+rVV10 levels of a slab (116 atoms): 79 s on 16 vCPUs (AMD EPYC)."]}